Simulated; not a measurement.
{"formula": "Ni5P2", "space_group": "Ibam", "property": "orbital make-up of the electronic states", "method": {"name": "r²SCAN, with Löwdin's projections of the states", "program": "our DFT code", "known_error": "In our tests on 61 crystals, our DFT code and VASP agreed within 0.05 eV on a centre and 1 point on a share nine times in ten, but another choice of orbitals often changes a share by 10 to 60% of itself, and typically moves a centre by 0.1 eV, or by 0.3 for an early metal's d and 0.7 for a metal's p."}, "notes": ["Our DFT code projects the states on free atoms' orbitals, made orthogonal by Löwdin's method, and our own script averages over energy, so counts and shares are approximate.", "A shell's centre is the mean energy of the middle 80% of its filled states, over all its element's atoms, and its marks are the means around their 10% and 90% points. Its count includes its share of the bonds, so a formally empty shell has one too.", "Energies are from the Fermi level, and states are counted down to −12 eV, or −17 for P 3p. A shell may have gaps between its marks, so its centre is a mean and needn't be a level. Weight in a distant band can pull a mark far out, and the centre too.", "Densities of states are of both spins, and are converged to about 5%, except beside narrow peaks and in dips. Those at the Fermi level are averaged over about 0.1 eV, so beside a steep edge they take in its tail.", "The rest of the states lies in shells that aren't named, such as most elements' outer s, or in no orbital, as between the atoms. Most metals' empty p shells aren't projected on, so their neighbours' counts and shares take in part of that weight.", "The remaining notes are on the crystal's structure and ground state.", "Another structure of this formula, one from the Materials Project in space group P6_3cm, lies 11 meV per atom below the crystal."], "structure": {"cell": {"a": 5.567, "b": 11.037, "c": 4.83}, "sites": [["Ni", "4a", 0, 0, 0.25], ["Ni", "8g", 0, 0.2286, 0.25], ["Ni", "8j", 0.1447, 0.4142, 0], ["P", "8j", 0.2408, 0.6209, 0]], "relaxed_in": "r²SCAN", "starting_structure": "a guess, made by putting other elements into another crystal's structure, and relaxing or resizing it with learned potentials"}, "values": {"filled_shells": {"Ni 3d": {"electrons_per_atom": 8.9, "centre_eV": -2.34, "lower_mark_eV": -4.6, "upper_mark_eV": -0.9}, "P 3p": {"electrons_per_atom": 3.8, "centre_eV": -6.06, "lower_mark_eV": -8.0, "upper_mark_eV": -2.7}}, "states_at_the_fermi_level_per_eV_per_atom": 0.52, "mean_states_per_eV_per_atom_in_ranges_from_the_fermi_level": {"−1.5 to 0 eV": 1.3, "−0.3 to 0 eV": 0.6, "0 to 0.3 eV": 0.44, "0 to 1.5 eV": 0.42}, "shares_at_the_fermi_level_percent": {"Ni 3d": 72, "P 3p": 17, "the rest": 10}, "states_at_the_fermi_level_per_eV_per_atom_of_its_element": {"Ni 3d": 0.53, "P 3p": 0.32}}, "ground_state": {"method": "r²SCAN", "program": "our DFT code", "energy_above_hull_meV_per_atom": 27, "magnetic_order": "none"}, "notes_on_the_results": {"notes": ["Within 1.5 eV of the Fermi level the density of states, per eV and atom and averaged over about 0.1 eV, is highest (2.31) at −1.30 eV. It stays above half of that from −2.63 to −0.88 eV, which reaches beyond those 1.5 eV. Within 1.5 eV of the Fermi level it is lowest (0.31) at the upper end of that range."]}, "run_times": {"this_property": ["Our DFT code, r²SCAN single point with density of states (14 atoms, 8×8×8 k-mesh, 15×15×15 k-mesh for the density of states): 68 s on 16 vCPUs (Intel Xeon)."]}}